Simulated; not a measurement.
{"formula": "C2H4LiO5P", "space_group": "P2_1/c", "property": "surface energy and band edges", "of": {"face": "(0 2 1)", "termination": "H, with half a plane of H at 0.47 Å, LiO at 0.81 Å and 2 O at 1.13 Å beneath it as cut"}, "method": {"name": "r²SCAN+rVV10 on a slab, with HSE06 for the band edges that are marked so", "program": "dft", "known_error": "In our tests on ten faces, ionisation energies were on average 0.4 eV off in HSE06 and 0.8 in r²SCAN, and up to 1.1 and 1.7 too low (MgO), and seven faces' affinities 0.3 and 0.4 eV off on average, and up to 0.9 and 1.2; the surface energy is untested."}, "notes": ["The band edges are the crystal's own, and leave out the face's states in the gap.", "The cut isn't flat, but goes round some atoms.", "The cut breaks 3.5 Li–O (1.91 to 1.97 Å) bonds per nm², besides 3.5 H···O (1.54 to 1.60 Å) hydrogen bonds, for the two new faces together.", "The slab is bare and stoichiometric. A learned potential (PET-OMat) chose its cut and starting positions, from which r²SCAN+rVV10 relaxed it, with its middle held. A reconstruction may have been missed.", "The remaining notes are on the crystal's structure and ground state.", "The gap in r²SCAN+rVV10 is typically 20 to 30% too narrow, by our tests."], "structure": {"cell": {"a": 6.393, "b": 10.513, "c": 7.283, "beta": 94.64}, "sites": [["Li", "4e", 0.0995, 0.1774, 0.4302], ["H", "4e", 0.0904, 0.0968, 0.0838], ["H", "4e", 0.2788, 0.5516, 0.1042], ["H", "4e", 0.3887, 0.7362, 0.6534], ["H", "4e", 0.4063, 0.5925, 0.5286], ["C", "4e", 0.3898, 0.633, 0.6649], ["C", "4e", 0.4347, 0.094, 0.699], ["P", "4e", 0.1369, 0.5848, 0.7383], ["O", "4e", 0.0318, 0.1473, 0.8883], ["O", "4e", 0.1229, 0.0654, 0.2152], ["O", "4e", 0.1305, 0.6124, 0.9406], ["O", "4e", 0.3538, 0.167, 0.5834], ["O", "4e", 0.3822, 0.5269, 0.2106]], "relaxed_in": "r²SCAN+rVV10", "starting_structure": "a measured one from the Crystallography Open Database", "slab": {"atoms": 260, "thickness_A": 21.3, "surface_cell": {"a": 6.39, "b": 17.96, "gamma": 93.8}}}, "values": {"surface_energy_J_per_m2": 0.37, "ionisation_energy_eV": 6.95, "electron_affinity_eV": 1.26, "ionisation_energy_hse06_eV": 7.83, "electron_affinity_hse06_eV": 0.79, "gap_at_face_eV": 5.03, "filled_surface_states_above_valence_top_eV": 0.33, "empty_surface_states_below_conduction_bottom_eV": 0.33, "tensile_surface_stress_averaged_over_directions_N_per_m": -0.2, "outer_atoms_move_out_from_slab_middle_A": {"H": -0.17}}, "ground_state": {"method": "r²SCAN+rVV10", "program": "dft", "energy_above_hull_meV_per_atom": 110, "magnetic_order": "none"}, "notes_on_the_results": {"notes": ["Another cut of this face gives 0.37 J/m².", "Some cuts of the crystal, or forms of them, were left out for a molecule that they have, so a lower one may have been missed. A crystal with a scheduled precursor beside another sort of molecule isn't calculated here, since that molecule could be a reagent, and Schedule 2B of the Chemical Weapons Convention lists the precursor as one for chemical weapons."]}, "run_times": {"this_property": ["The learned potential PET-OMat, first guess at the structure, which DFT may not use (52 atoms): 15 s on 4 vCPUs (Intel Xeon).", "The learned potential PET-OMat, screening and relaxations of candidate slabs, 5 runs: from 11 s (at most 128 atoms) to 21 min (at most 200 atoms, 7 faces) on 16 vCPUs (AMD EPYC), summing to 52 min.", "r²SCAN+rVV10 relaxation in a fixed cell, 10 runs (cell with vacuum): from 21 s (52 atoms, 9 k-points, 7 steps) to 98 s (156 atoms, 6 k-points, 10 steps) on 16 vCPUs, summing to 10 min.", "r²SCAN+rVV10 single point, 17 runs: from 7 s (52 atoms, 36 k-points) to 1.8 min (260 atoms, 8 k-points, cell with vacuum) on 16 vCPUs (AMD EPYC), summing to 9.4 min.", "r²SCAN+rVV10 single point (52 atoms, 4 k-points, cell with vacuum): 23 s on 4 vCPUs (AMD EPYC).", "r²SCAN+rVV10 single point with band energies, 7 runs: from 4 s (52 atoms, 12 k-points, bands at 1 k-point) to 3.6 min (260 atoms, 8 k-points, bands at 17 k-points, cell with vacuum) on 16 vCPUs, summing to 11 min.", "HSE06 single point with band energies (52 atoms, 12 k-points, bands at 2 k-points): 19 s on 16 vCPUs (AMD EPYC).", "HSE06 single point, 5 runs (cell with vacuum): from 21 s (52 atoms, 4 k-points) to 78 s (156 atoms, 2 k-points) on 16 vCPUs (AMD EPYC), summing to 5.2 min.", "Together these used 23 vCPU-hours.", "These runs were for 5 cuts of its faces together."]}}